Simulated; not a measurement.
{"formula": "C8H20N2O9", "space_group": "C2/c", "property": "relaxed structure and formation energy", "method": {"name": "r²SCAN+rVV10", "program": "dft", "known_error": "On molecular and organic crystals with hydrogen in our tests, none with a Hubbard U, it put 14 formation energies 0.1 eV per atom below their measured enthalpies, and made volumes 5% too small, on average. Its competing phases and elements may have used any of our builds. Put on one zero, their energies agreed within 0.13 meV per atom in nine of ten, but about one magnetic run in fifty ended in another state."}, "notes": ["The hull is built from a list of measured and predicted phases of these elements, in the same method. Most of those were relaxed by a learned potential and then loosely by DFT, which in a few left the potential's cell as it was.", "The formation energy leaves out zero-point energy, which matters with so much hydrogen, and in our tests those of compounds rich in N–H bonds lay 0.06 to 0.19 eV per atom below their measured enthalpies.", "The cohesive energy is relative to free atoms, and not to free molecules.", "An organic compound can lie far above the hull and still keep, since its bonds change only over high barriers.", "The groups are judged by their atoms' distances, and leave out bonds to metals.", "A label such as C1 counts that element's sites, in the structure's order.", "The formation energy is relative to graphite, H₂ molecules, O₂ molecules and N₂ molecules.", "Our list of phases has no other structure of this formula, so none was compared.", "In a crystal of molecules, the gap in r²SCAN+rVV10 was typically 35 to 45% narrower than by G₀W₀ in our tests."], "values": {"formation_energy_eV_per_atom": -0.679, "energy_above_hull_meV_per_atom": 104, "cohesive_energy_eV_per_atom": 4.36, "band_gap_eV": 3.84, "gap_is_direct": false, "least_direct_gap_eV": 3.97, "density_g_per_cm3": 1.41, "volume_Å3_per_atom": 8.71, "magnetic_order": "none", "covalent_groups_of_non_metals_per_formula_unit": {"C2HO4": 2, "C2H8N": 2, "H2O": 1}, "dimensions_of_bonding": 0, "is_polar": false, "nearest_neighbours_Å": {"H–O": 0.98, "H–N": 1.03, "C–H": 1.09, "C–O": 1.21}, "neighbours": {"C1 and C2": "2 O at 1.21 to 1.31 Å (126° apart) and 1 C at 1.55 Å", "C3": "2 H at 1.09 Å (108° apart), 1 N at 1.49 Å and 1 C at 1.51 Å (N–C–C 110°)", "C4": "3 H at 1.09 Å and 1 C at 1.51 Å", "H1 and H3": "1 O at 0.98 to 1.02 Å, facing 1 O at 1.55 to 1.72 Å (O–H···O 168 to 178°)", "H2": "1 N at 1.04 Å, facing 1 O at 1.73 Å (N–H···O 161°)", "H4 and H5": "1 N at 1.03 Å, facing 1 O at 1.80 to 1.83 Å (N–H···O 156 to 168°)", "H6, H7, H8, H9 and H10": "1 C at 1.09 Å", "O1": "2 H at 0.98 Å (105° apart)", "O2, O4 and O5": "1 C at 1.21 to 1.26 Å", "O3": "1 H at 1.02 Å and 1 C at 1.31 Å", "N": "3 H (2 at 1.03 and 1 at 1.04 Å) and 1 C at 1.49 Å"}, "lowest_mixture_of_other_formulas": [{"formula": "(NH4)2CO3·H2O", "space_group": "Pnma", "share_of_atoms": 0.436, "formation_energy_eV_per_atom": -0.855, "structure_is_from": "OQMD"}, {"formula": "H2O", "space_group": "R-3", "share_of_atoms": 0.385, "formation_energy_eV_per_atom": -1.067, "structure_is_from": "the Materials Project"}, {"formula": "C", "share_of_atoms": 0.179}], "energy_above_that_mixture_meV_per_atom": 104}, "measured": ["Measured at 86 K: a = 18.116 Å, b = 5.678 Å, c = 14.121 Å and β = 102.06° (Ejsmont and Zaleski, Acta Crystallographica E, 2006; COD 2210103). The relaxed volume is 4.4% smaller. In the measured cell, the relaxed fractional coordinates put every atom but H within 0.09 Å of its measured place, and every H within 0.21 Å. A measured place of H is often rough, above all where it was found with X-rays, which hardly see H and put it too near the atom that it is bonded to.", "Measured: volume 9.10 Å³/atom (86 K, diffraction)."], "structure": {"cell": {"a": 17.53, "b": 5.638, "c": 14.059, "beta": 102.13}, "sites": [["C", "8f", 0.08, 0.0141, 0.0838], ["C", "8f", 0.0862, 0.2369, 0.5416], ["C", "8f", 0.179, 0.3281, 0.8478], ["C", "8f", 0.2282, 0.1064, 0.8709], ["H", "8f", 0.0286, 0.263, 0.2144], ["H", "8f", 0.0604, 0.4197, 0.8165], ["H", "8f", 0.0762, 0.4319, 0.0697], ["H", "8f", 0.0807, 0.1537, 0.7755], ["H", "8f", 0.0837, 0.1931, 0.8963], ["H", "8f", 0.1871, 0.4119, 0.7806], ["H", "8f", 0.1916, 0.4586, 0.9061], ["H", "8f", 0.213, -0.0235, 0.8123], ["H", "8f", 0.2184, 0.0233, 0.9375], ["H", "8f", 0.2101, 0.3499, 0.1194], ["O", "4e", 0, 0.3687, 0.25], ["O", "8f", 0.0764, 0.0338, 0.1711], ["O", "8f", 0.0744, 0.4052, 0.6016], ["O", "8f", 0.0795, 0.1826, 0.0249], ["O", "8f", 0.1007, 0.2664, 0.4617], ["N", "8f", 0.0948, 0.2685, 0.8337]], "relaxed_in": "r²SCAN+rVV10", "before_relaxation": {"source": "a measured one from the Crystallography Open Database", "space_group": "C2/c", "cell": {"a": 18.116, "b": 5.678, "c": 14.121, "beta": 102.06}, "sites": [["C", "8f", 0.0803, 0.0201, 0.0847], ["C", "8f", 0.0876, 0.2287, 0.5424], ["C", "8f", 0.1765, 0.3289, 0.8484], ["C", "8f", 0.2265, 0.1139, 0.8654], ["H", "8f", 0.0245, 0.284, 0.222], ["H", "8f", 0.0646, 0.387, 0.8215], ["H", "8f", 0.0786, 0.46, 0.0736], ["H", "8f", 0.0835, 0.158, 0.7836], ["H", "8f", 0.0876, 0.191, 0.8872], ["H", "8f", 0.1824, 0.412, 0.7921], ["H", "8f", 0.1877, 0.436, 0.9022], ["H", "8f", 0.2148, 0.009, 0.8158], ["H", "8f", 0.2202, 0.031, 0.9237], ["H", "8f", 0.2208, 0.338, 0.124], ["O", "4e", 0, 0.3799, 0.25], ["O", "8f", 0.0744, 0.037, 0.1707], ["O", "8f", 0.0768, 0.3978, 0.6018], ["O", "8f", 0.0811, 0.1877, 0.0268], ["O", "8f", 0.1019, 0.2557, 0.4632], ["N", "8f", 0.0958, 0.2607, 0.8347]]}}, "notes_on_the_results": {"notes": ["DFT reaches this structure both by itself and after a learned potential has taken the relaxation's first steps. No distortion of lower symmetry was looked for, except any that an order of spins or orbitals brings, so the crystal may be unstable against one.", "The strongest bonds, judged by their lengths, form separate C₂H₈N, C₂HO₄ and H₂O groups, and the shortest contact between those is H–O at 1.55 Å. That joins two of one kind of part, and not parts of different kinds. Between atoms other than H it is O–O at 2.57 Å.", "The relaxed crystal is itself among the listed phases, and the Materials Project or the COD lists a sample in its space group.", "No moments survive from a start with parallel spins.", "The band gap is indirect, from the zone-boundary point k = (0.5, 0.5, 0) to the zone-boundary point k = (1, 0, 0). The least direct gap lies at the zone-boundary point k = (0.5, 0.5, 0). Here k is in the reciprocal axes of the conventional cell."]}, "run_times": {"relaxation_and_ground_state": ["The learned potential PET-MAD, first guess at the structure, which DFT may not use (78 atoms): 25 s on 4 vCPUs (Intel Xeon).", "r²SCAN+rVV10 single point, 2 runs (78 atoms, 16 k-points, spin-polarised): 14 to 16 s each on 16 vCPUs (AMD EPYC).", "r²SCAN+rVV10 relaxation, 5 runs (78 atoms): from 8 s (12 k-points, 3 steps) to 38 s (81 k-points, 2 steps) on 16 vCPUs, summing to 2.2 min.", "r²SCAN+rVV10 single point with band energies, 2 runs (78 atoms, 16 k-points): 16 s (bands at 53 k-points) and 16 s (bands at 30 k-points) on 16 vCPUs (AMD EPYC).", "Together these used 53 vCPU-minutes."]}}